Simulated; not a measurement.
{"formula": "Fe2Ni8Cu", "space_group": "C2/m", "property": "magnetocrystalline anisotropy and orbital moments", "method": {"name": "r²SCAN with spin–orbit coupling, in the projected form, by second variation, summed by tetrahedra", "program": "dft", "known_error": "On 20 ferromagnetic metals in our tests, given their measured structures and orders, it had the measured easy direction for 16 and the anisotropy constant within a factor of two for 10, but another order can reverse its sign. r²SCAN has no unique form for spins that can tilt. On 60 random magnets with small cells, in the DFT code but with smearing, older PAW data and coarser k-meshes, the spin–orbit part in its multicollinear form, which we trust less, differed from the projected form's by a median of 21%, and had the other sign for 6. In the projected form, second variation came within 10% of self-consistent runs for 56 of the 58 of those that had both."}, "notes": ["The anisotropy field is 2K/M, the magnetic hardness is √(K/μ₀M²), and the bound on the energy product is for a coercivity as large as that field.", "The anisotropy is for 0 K, and includes the dipolar energy. We haven't tested the orbital moments against measurements.", "An element's sites are numbered as they come in the structure.", "The remaining notes are on the crystal's structure and ground state.", "r²SCAN puts the magnetic metals Cr, Fe and Co too low in energy beside many of their compounds, so one that has been made can seem unstable, most of all where that element is among its competing phases.", "r²SCAN can give a metal moments that are too large, or that the real one lacks, and can choose the wrong order."], "structure": {"cell": {"a": 12.669, "b": 3.53, "c": 5.504, "beta": 104.67}, "sites": [["Fe", "4i", 0.3609, 0, 0.8145], ["Ni", "4i", 0.0895, 0, 0.4558], ["Ni", "4i", 0.1818, 0, 0.9046], ["Ni", "4i", 0.2715, 0, 0.3635], ["Ni", "4i", 0.4537, 0, 0.2715], ["Cu", "2a", 0, 0, 0]], "relaxed_in": "r²SCAN", "starting_structure": "a calculated one from the Alexandria database"}, "values": {"anisotropy_constant_MJ_per_m3": 0.31, "anisotropy_energy_meV_per_magnetic_atom": 0.023, "easy_axis": "b", "hard_axis": "[0.17 0 1]", "direction_is_clear_of_the_k_point_error": true, "anisotropy_field_T": 0.7, "magnetic_hardness_parameter": 0.56, "bound_on_the_energy_product_kJ_per_m3": 247, "spin_magnetisation_T": 1.11, "orbital_moments_μB": {"spins along b": {"Fe": 0.053, "Ni1": 0.051, "Ni2": 0.043, "Ni3": 0.048, "Ni4": 0.045, "Cu": 0.005}, "spins along [3 0 −1]": {"Fe": 0.055, "Ni1": 0.051, "Ni2": 0.043, "Ni3": 0.044, "Ni4": 0.049, "Cu": 0.007}}}, "ground_state": {"method": "r²SCAN", "program": "dft", "energy_above_hull_meV_per_atom": 55, "magnetic_order": "ferromagnetic"}, "notes_on_the_results": {"notes": ["Spin–orbit coupling is added to the collinear state by second variation. In r²SCAN the spin moments within atomic spheres are Fe 3.11, Ni1 0.74, Ni2 0.72, Ni3 0.75, Ni4 0.70, Cu 0.06 μB. The magnetic atoms are taken to be those of Fe, Ni1, Ni2, Ni3 and Ni4.", "The easiest direction is b. Spins along [3 0 −1] cost 0.0230 meV per magnetic atom more, and along [0.17 0 1], the hardest, 0.0433. The barrier between the first two is K = 0.310 MJ/m³, to within about 0.022 from the k-points and how they are summed.", "In meV per magnetic atom, the energy along [3 0 −1] less that along b is made of +0.0190 from spin–orbit coupling in second variation with smearing, +0.0032 from removing the smearing and +0.0009 from the dipolar fields between the atoms (without a sample's shape). Half the change in each element's spin–orbit energy is Fe +0.0042, Ni +0.0171, Cu −0.0019. That splits what two elements cause together equally between them, and would add up to the first part if second order were exact.", "Orbital moments are means over a site's atoms, projected on orthogonalised (Löwdin) atomic orbitals, in second variation, and positive where parallel to the atom's spin.", "The dipolar part is summed over the spin density of the run without spin–orbit coupling. It leaves out each atom's field on itself, taking an atom to be all the points that lie nearest to it.", "In its projected form, r²SCAN sees the spin density only along the direction that is being tested, so a tilt of the spins away from that direction has no exchange field.", "The finest k-mesh has 3,240 points. The directions' energies are summed on it by tetrahedra, which have no smearing but converge more slowly with the k-mesh. The density, the spin and orbital moments and the elements' shares have a Gaussian smearing of 0.1 eV. The PAW data and the cutoff, of 561 eV, are the defaults of the DFT code."]}, "run_times": {"this_property": ["r²SCAN single point (11 atoms, 405 k-points, spin-polarised): 31 s on 8 vCPUs (Intel Xeon).", "NumPy and SciPy, dipolar sum over the spin density: 4 s on 8 vCPUs (Intel Xeon).", "r²SCAN single point with force-theorem magnetic anisotropy, continued from the converged state (11 atoms, 405 k-points, 3,240-point k-mesh for the non-self-consistent bands, spin-polarised): 6.7 min on 8 vCPUs (Intel Xeon).", "Together these used 59 vCPU-minutes."]}}